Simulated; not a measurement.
{"formula": "SmBi2O4I", "space_group": "P4/mmm", "property": "elastic stiffness", "method": {"name": "r²SCAN, from the stresses under strains of about 1% with the atoms relaxed, at 0 K", "program": "our DFT code", "known_error": "In our tests of r²SCAN on semiconductors and insulators without moments, the bulk modulus was typically 6% from the measured one (167 crystals), and the shear modulus 4%, mostly too high (57)."}, "notes": ["The constants are the independent ones, in Voigt's notation, with x along a and y in the plane of a and b.", "The first three moduli are a polycrystal's, as Hill's means of Reuss's and Voigt's bounds, and they give the sound speeds and the Debye temperature. The hydrostatic bulk modulus is a single crystal's, in the limit of zero pressure. The minimum conductivity is Cahill's estimate of what vibrations alone would carry in the same solid fully disordered, at high temperature, and isn't the crystal's.", "An elastically stable crystal can still have unstable vibrations.", "With 4f held in the core, any softening from those electrons' order or their response to a strain is left out. In our tests on 19 such crystals of trivalent lanthanides, eight of them elements, the bulk modulus was typically 4% from the measured one.", "The values leave out spin–orbit coupling.", "The remaining notes are on the crystal's structure and ground state.", "Sm is calculated as trivalent, with its 4f electrons held in the core, so their moment and levels are left out. Its PAW file is pslibrary's, regenerated with an added f projector that was set by agreement with VASP.", "Sm's empty 4f level may really lie below the conduction band, and narrow the gap.", "The gap in r²SCAN is typically 20 to 30% too narrow, by our tests.", "With spin–orbit coupling a gap in r²SCAN is usually too narrow, so it needn't be nearer the real one than the gap without.", "The ground state's values with spin–orbit coupling are our DFT code's without it, plus the changes that VASP finds in r²SCAN, since our DFT code can't add it with our PAW files that hold 4f electrons in the core."], "caution": "The crystal's structure or ground state is in some doubt; see the notes after the results.", "structure": {"cell": {"a": 3.951, "c": 9.713}, "sites": [["Sm", "1a", 0, 0, 0], ["Bi", "2h", 0.5, 0.5, 0.2569], ["O", "4i", 0, 0.5, 0.1466], ["I", "1b", 0, 0, 0.5]], "relaxed_in": "r²SCAN", "starting_structure": "a measured one from the Crystallography Open Database"}, "values": {"bulk_modulus_GPa": 70.7, "shear_modulus_GPa": 39.5, "young_modulus_GPa": 99.8, "poisson_ratio": 0.26, "elastically_stable": true, "elastic_constants_GPa": {"C11": 163, "C12": 78.9, "C13": 32.8, "C33": 81.1, "C44": 26.1, "C66": 76.2}, "density_g_per_cm3": 8.31, "hydrostatic_bulk_modulus_GPa": 64.0, "bulk_modulus_bounds_GPa": [64.0, 77.4], "shear_modulus_bounds_GPa": [35.7, 43.2], "universal_anisotropy_index": 1.3, "bulk_over_shear_modulus": 1.79, "young_moduli_along_x_y_z_GPa": [121, 121, 72.2], "linear_compressibilities_along_x_y_z_per_TPa": [2.76, 2.76, 10.1], "longitudinal_sound_speed_km_per_s": 3.85, "transverse_sound_speed_km_per_s": 2.18, "mean_sound_speed_km_per_s": 2.42, "debye_temperature_K": 271, "minimum_lattice_thermal_conductivity_W_per_m_K": 0.64}, "ground_state": {"method": "r²SCAN", "program": "our DFT code", "energy_above_hull_meV_per_atom": 0, "magnetic_order_without_4f_moments": "none"}, "notes_on_the_results": {"notes": ["The remaining notes are on the crystal's structure and ground state.", "The ground state's band edges weren't searched for again with spin–orbit coupling, so its gap with that may be too wide."]}, "run_times": {"this_property": ["Our DFT code, r²SCAN relaxation in a fixed cell for the elastic constants, 2 runs (8 atoms, 128 k-points, 5 steps): 11 to 12 s each on 16 vCPUs (AMD EPYC).", "Our DFT code, r²SCAN relaxation in a fixed cell for the elastic constants, 3 runs (8 atoms, 128 k-points): from 9 s (1 step) to 20 s (4 steps) on 4 vCPUs (AMD EPYC), summing to 48 s.", "Together these used 9.3 vCPU-minutes."]}}